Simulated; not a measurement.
{"formula": "SrCa2Ni", "space_group": "C2/m", "property": "magnetic moments under pressure", "method": {"name": "r²SCAN, from cells of slightly less and more volume with the shape and atoms relaxed, at 0 K", "program": "dft", "known_error": "In our tests of r²SCAN on three strongly magnetic metals, the net moment's fall with pressure was within 12% of the measured one in two of them, but three times too small in YFe₂, and in 29 crystals whose d ln m/d ln V was 1 or more, another meta-GGA found no magnetic order in half, and typically differed by a factor of two in the rest."}, "notes": ["The remaining notes are on the crystal's structure and ground state.", "r²SCAN can give a metal moments that are too large, or that the real one lacks, and can choose the wrong order."], "caution": "The crystal's structure or ground state is in some doubt; see the notes after the results.", "values": {"log_moment_slope_with_log_volume": 1.4, "hydrostatic_bulk_modulus_GPa": 20.2}, "structure": {"cell": {"a": 14.002, "b": 4.122, "c": 9.441, "beta": 94.75}, "sites": [["Sr", "4i", 0.1289, 0, 0.4458], ["Ca", "4i", 0.2767, 0, 0.8571], ["Ca", "4i", 0.4564, 0, 0.1702], ["Ni", "4i", 0.0796, 0, 0.048]], "relaxed_in": "r²SCAN", "starting_structure": "a calculated one from the Alexandria database"}, "ground_state": {"method": "r²SCAN", "program": "dft", "energy_above_hull_meV_per_atom": 61, "magnetic_order": "ferromagnetic", "kind_of_order_is_decided_in_this_method": false}, "notes_on_the_results": {"notes": ["With 2% less and more volume (steps of 0.02 in ln V), and the shape and atoms relaxed, in the same magnetic order, the pressure changes by +0.42 and −0.39 GPa, which is a bulk modulus of 20.2 GPa. Each 1% of volume changes a by 0.37%, b by 0.15% and c by 0.50%, and the angles too.", "The integral of the spin density's size, which is 0.25 μB per atom, changes by −2.77% when squeezed and by +2.83% when stretched, so d ln m/d ln V is 1.40. The net moment changes by −0.002 and 0.000 μB per formula unit.", "The remaining notes are on the crystal's structure and ground state.", "The magnetic order is undecided, since a rougher run with opposed spins, which are slight within the atomic spheres, ended near or below parallel spins and wasn't followed up."]}, "run_times": {"this_property": ["r²SCAN relaxation in a fixed cell, 7 runs (8 atoms, 384 k-points, spin-polarised): from 42 s (1 step) to 2.6 min (4 steps) on 16 vCPUs, summing to 11 min."]}}